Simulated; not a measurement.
{"material": "amorphous In₀.₇Ca₀.₃O₁.₃₅ on 4H-SiC", "family": "amorphous insulators on GaN and silicon carbide", "design": {"channel": "4H-SiC", "host": "In", "guest": "Ca", "share": 0.3, "nitrogen": 0}, "what": "band alignment of amorphous In₀.₇Ca₀.₃O₁.₃₅ on 4H-SiC(0001)", "method": "The line-up is the mean of 10 stacks in r²SCAN, and the insulator's edges are the median of 6 vibrating cells in dielectric-dependent PBE0. All were quenched with the learned potential PET-MAD. The channel's edges are HSE06's, with spin–orbit coupling. The code is our DFT code, but for the channel's lattice and spin–orbit shift and the permittivity, which are VASP's. The interfaces are abrupt, with no interlayer. A stack has a gap if r²SCAN gives it over 0.3 eV at its one k-point. The others are averaged in, and the barriers are unsound if they are the majority. The optical permittivity is from r²SCAN in VASP.", "check_against_measurements": {"summary": "Barriers for holes were compared with 18 photoemission values from three groups, mostly of simple oxides on GaN. A change of insulator within one group's values was 0.63 eV off, against 1.03 eV for predicting no change, but among the metal oxides alone it was hardly better than predicting no change. Barriers for electrons failed the same check (1.6 eV off, no better than no change), and oxynitrides, the interface's own dipole and the other properties are unchecked.", "properties": {"barrier for holes": {"bar": "missed, with an error in a change of 0.63 eV, where 0.5 was allowed and predicting no change gives 1.03", "least_change_taken_as_resolved": "0.65 eV"}}, "failed": {"barrier for electrons": "an error in a change of 1.63 eV, against a bar of 0.50 and 1.60 for predicting no change"}}, "known_limit": "Against 12 measured cases on GaN and SiC, ten of this method's conduction edges were within about 0.8 eV, as often high as low. MgO's was about 3 eV too low, and that of an oxide of Al and Ti 1.5 eV too high. So a change in the barrier for electrons between insulators was no better than predicting none.", "caveats": ["By our own rule, a cell is partly crystallised if its cations' strongest Bragg peak is over half a perfect crystal's. Glassy ones have 0.15 to 0.4 of it, and some lie between.", "The hybrid's gaps of these glasses can miss those of real films by about 2 eV either way. Silica's is 9.9 eV against a measured 8.9 (Afanas'ev and Stesmans, 2000), and MgO's barriers on GaN are 2.3 eV for holes and 0.1 for electrons, against a measured 1.2 and 2.8 (Supardan and colleagues, 2019)."], "percent_of_stacks_with_a_gap": 20.0, "channel_gap_ev": 3.137, "values": {"electron_barrier_ev": null, "hole_barrier_ev": null, "insulator_gap_ev": 3.157, "density_g_cm3": 5.489, "optical_permittivity": 4.006}, "standard_errors_of_sampling": {"electron_barrier_ev": 0.116, "hole_barrier_ev": 0.119, "insulator_gap_ev": 0.042, "density_g_cm3": 0.033, "optical_permittivity": 0.024}, "partly_crystallised_but_counted_with_the_rest": {"stacks": "1 of 10", "cells_of_the_glass": "0 of 6"}, "definitions": "The barrier for holes is the channel's valence edge less the insulator's, and that for electrons is the insulator's conduction edge less the channel's. By our own rule, the glass's valence edge passes over one filled level for every 20 anions, which in oxides usually puts it 0.2 to 0.7 eV under the highest, and with nitrogen can put it further. Its conduction edge passes over up to as many empty levels that are spread over fewer than ten atoms.", "notes_on_the_results": {"why_null": "Most of this design's stacks have no gap, so charge can cross their interfaces and pin the line-up. The mean barriers are left null, as are those of each stack with no gap."}, "run_times": ["r²SCAN and HSE06 on the channel's crystal in our DFT code (8 atoms): 8 s on 16 vCPUs (Intel Xeon).", "melt, quench and vibrations of the glass with PET-MAD, 6 runs (115 atoms): 1,705 to 2,673 s each on 4 vCPUs (AMD EPYC).", "r²SCAN relaxation of the glass in our DFT code, 6 runs (115 atoms): 156 to 568 s each on 16 vCPUs (Intel Xeon).", "levels of the glass in our DFT code, once with HSE06 and twice with dielectric-dependent PBE0, 6 runs (115 atoms): 497 to 1,709 s each on 16 vCPUs (Intel Xeon).", "melt and quench of the insulator on the channel with PET-MAD, 10 runs (288 atoms): 1,103 to 1,946 s each on 16 vCPUs (AMD EPYC).", "r²SCAN relaxation of the stack in our DFT code, 10 runs (384 atoms): 198 to 537 s each on 16 vCPUs (AMD EPYC, Intel Xeon)."]}